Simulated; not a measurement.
{"reaction": "[Pd(H₂O)₄]²⁺ + Cl⁻ ⇌ [PdCl(H₂O)₃]⁺ + H₂O", "what": "Binding of Cl⁻, to give Pd(II) with 1 × chloride, at a net charge of +1", "ligand": {"name": "chloride", "as_a_neutral_molecule": "HCl", "SMILES_without_its_movable_protons,_and_with_its_donors_numbered": "[Cl-:1]"}, "about": "An equilibrium in water at 25 °C and infinite dilution, of the sort that decides what wet etches, cleans and polishes dissolve and keep in solution. A complex here has one central atom, and is given in its lowest form found, with whatever number of bound waters that has. Ions and ligands are crossed to fill series, so many of these species would really precipitate, polymerise or react further, or form too slowly to be seen, and none of that is considered.", "series": ["Binding of Cl⁻, to give M(II) with 1 × chloride, at a net charge of +1", "Binding of L, with a charge of −1, to give Pd(II) with 1 × L, at a net charge of +1", "Binding of Cl⁻, to give Pd(II) with n × chloride, at a net charge of +2 − n"], "method": {"solvent": "There are two models of the water, both inside a continuum. The fuller one gives each solute 12 explicit outer waters, beyond any that are bound to its centre. The other has no outer waters. The continuum has no hydrogen bonds, and hydrates small or highly charged ions too weakly, so without outer waters a reaction that neutralises charge is often too favourable by many powers of ten.", "structures": "The learned potential OrbMol-v2, with a cheap continuum and corrections from DFT, searched the number of bound waters, the donors, the protons' places, the shape and the conformation. The lowest forms were then relaxed in B3LYP-D4 by PySCF, in C-PCM water with SMD's radii, with def2-SVP on H to F, def2-TZVP on heavier atoms (less the main groups' f functions), and diffuse functions on N, chalcogens and halogens. They were ranked by their free energy in ωB97M-V, the main method, less 8 kJ/mol for each bound water, which is our estimate of its gain from outer waters. The lowest was given outer waters, as were any close second and any likely form with one or two more bound waters, which may last only among outer ones. The lowest of those was then taken, by that method and the potential's vibrations, or by DFT's own where those were in doubt. It's used in every method. The model with no outer waters uses the form from which that cluster was begun, which needn't be its own lowest. Except under its clusters, a species is described below as it is with no outer waters.", "outer_waters": "The learned potential searched about 250 arrangements of the outer waters on that form, and B3LYP-D4 relaxed the whole of the likeliest cluster in which the solute keeps its protons and ligands. Its vibrations are from one-sided differences of DFT's forces, less the potential's estimate of their anharmonic error. A solute X has the chemical potential of X(H₂O)₁₂, less that of (H₂O)₁₂ at a twelfth of the liquid's concentration. One minimum so stands for the liquid's many arrangements. Bound waters may come off as it relaxes, which leaves more than 12 outer ones, and those further ones are subtracted at water's own chemical potential. The solute's conformation isn't searched again among the waters, so it may keep an inner hydrogen bond that they would really open. A free ligand, or an ion with only water's ligands, usually has the mean of two or three independent searches. Any CCSD(T) value with outer waters is ωB97M-V's, plus what CCSD(T) changes in the reaction without them, in which each proton is for this counted as H₃O⁺ less H₂O. There is none if a species has another form among the waters.", "free_energies": "All methods share the terms for nuclear motion: a rigid rotor with B3LYP-D4's unscaled harmonic vibrations, from differences of its forces, with Grimme's free-rotor entropy for modes under about 100 cm⁻¹. Small imaginary wavenumbers, which waters' nearly free turns often give, count as real. The terms include the spin's multiplicity and the symmetry number, which for a complex and its clusters is that of its donors on the nearest ideal polyhedron, halved if it's chiral and its ligand isn't. A linear complex has the whole molecule's, if that is larger. Other forms, conformers and orbital degeneracy aren't counted. Solutes are at 1 mol/L, and water is the pure liquid.", "energies": "Final energies are single points by PySCF, in the def2-TZVPD basis with density fitting, in SMD's continuum of water at 25 °C, with SMD18's radii for Br and I and at least 2 Å for each metal. Elements past Kr have def2's scalar-relativistic core potentials, and there is no other relativity, no spin–orbit coupling and no counterpoise correction. The second continuum is C-PCM, with 1.2 times the van der Waals radii (1.32 Å for H, and at least 2.4 Å for metals) and no surface tensions. The values in a vacuum are on the same structures. There most ions with two or more negative charges don't bind their last electrons, which only the basis holds in. CCSD(T) is a composite estimate of its basis limit in a vacuum, with ωB97M-V's solvation energy added: Hartree–Fock in quadruple zeta, MP2's correlation extrapolated from triple and quadruple zeta (both by PySCF), and Psi4's DLPNO-CCSD(T) less its local MP2 in triple zeta, with its normal cut-offs, but for a tight one on pairs and looser ones on triples. The bases are jun-cc-pV(n+d)Z for H, B to F and Al to Cl, cc-pwCVnZ for the d block, and aug-cc-pwCVnZ less its highest diffuse shell for the heavier p block, with core potentials from Cu on. The d block's outer cores and the heavier p block's d shells are correlated, and other cores are frozen. On 14 small reactions of ours, the local approximation was 0.014 eV (0.6% of their mean size) from canonical CCSD(T) on average, and at most 0.04 eV (3%), and bound every complex a little too weakly.", "water": "With outer waters, a water molecule's chemical potential is the step from (H₂O)₁₂ to (H₂O)₁₃, by the means of about 16 searches of each. Without them, it's that of one molecule in the continuum, at 55.34 mol/L.", "properties": "Charges, spins and Wiberg's bond orders are of ωB97M-V's orbitals in SMD, in intrinsic atomic orbitals that are built on the free atoms' Hartree–Fock orbitals. The frontier levels are that calculation's too, where the lowest empty one is often a diffuse state, and the dipole is about the centre of mass.", "tests": "Of 464 species that were searched again with twice the starts, 13 came out over 14 kJ/mol lower with outer waters, which is 2.5 powers of ten in a constant, and 13 as much higher. The largest fall was 25 kJ/mol. Of 925 searches of outer waters on ions that had several, 1 ended over 25 kJ/mol above their middle one, or the lower of two. Such a stray is left out, but wouldn't be noticed in a complex with a ligand, which nearly always has only one. In 189 reactions with no outer waters, ωB97M-V/def2-QZVPPD was 2.9 kJ/mol from the main method on average (4.2% of their free energies' mean size). In 189 reactions with no outer waters, ωB97M-V by Psi4 was 0.9 kJ/mol from the main method on average (1.3% of their free energies' mean size).", "runs": "The runs below include those on rival forms, whose warnings needn't apply to the forms that are used."}, "doubts": ["Some of these results are doubtful; see the notes after them."], "results": [{"model": "with 12 outer waters", "equation": "[Pd(H₂O)₄]²⁺ + Cl⁻ ⇌ [PdCl(H₂O)₃]⁺ + H₂O", "known_error": "Against 553 binding constants that were measured, or follow from measured constants, ωB97M-V's values with 12 outer waters were 2.5 powers of ten off on average (50% of their mean size), with a mean error of +1.8. The other methods' average misses were: PBE0-D3(BJ) 3.3, r²SCAN-D4 2.9, CCSD(T) 2.5 (on 131). Between like-charged cases that differ only in the ion or the ligand, the 2741 changes were off by 67% of their measured mean size, and 92% of the 1754 of a power of ten or more had the right sign. Within one oxidation state, the 2708 changes were off by 67% of their measured mean size, and 92% of the 1736 of a power of ten or more had the right sign. The check of ωB97M-V, whose marks were 2 powers of ten, 50% and 85%, was missed. For the 270 with a ligand that we class, like this one, as binding by one donor, the mean error was +0.3, with a standard deviation of 1.9. For the 137 with this case's charges, the mean error was +1.3, with a standard deviation of 2.0. For the 11 with this ion, the mean error was +0.3, with a standard deviation of 1.9. For the 39 with this ligand, the mean error was −1.0, with a standard deviation of 2.0.", "scatter": "Independent searches of one solute's outer waters scatter by about 6 kJ/mol, which here is a standard deviation of about 1.3 in the value.", "log₁₀ K of binding": {"ωB97M-V": 5.0, "PBE0-D3(BJ)": 5.1, "r²SCAN-D4": 5.0, "CCSD(T)": 7.9}, "agreement": "The 4 methods agree in sign, and span 2.9, or 58% of ωB97M-V's value. They share the structures and the model of the water, whose errors aren't in that spread."}, {"model": "with no outer waters", "equation": "[Pd(H₂O)₄]²⁺ + Cl⁻ ⇌ [PdCl(H₂O)₃]⁺ + H₂O", "known_error": "Against 553 binding constants that were measured, or follow from measured constants, ωB97M-V's values with no outer waters were 9.3 powers of ten off on average (185% of their mean size), with a mean error of +9.3. The other methods' average misses were: PBE0-D3(BJ) 10.0, r²SCAN-D4 10.1, LC-ωPBE-D3(BJ) 10.4, CCSD(T) 9.1 (on 188). Between like-charged cases that differ only in the ion or the ligand, the 2741 changes were off by 121% of their measured mean size, and 93% of the 1754 of a power of ten or more had the right sign. Within one oxidation state, the 2708 changes were off by 120% of their measured mean size, and 93% of the 1736 of a power of ten or more had the right sign. The check of ωB97M-V, whose marks were 2 powers of ten, 50% and 85%, was missed. For the 270 with a ligand that we class, like this one, as binding by one donor, the mean error was +6.9, with a standard deviation of 5.1. For the 137 with this case's charges, the mean error was +7.7, with a standard deviation of 4.2. For the 11 with this ion, the mean error was +6.0, with a standard deviation of 3.2. For the 39 with this ligand, the mean error was +8.3, with a standard deviation of 4.2.", "log₁₀ K of binding": {"ωB97M-V": 16.5, "PBE0-D3(BJ)": 18.0, "r²SCAN-D4": 18.3, "LC-ωPBE-D3(BJ)": 17.0, "CCSD(T)": 19.5}, "agreement": "The 5 methods agree in sign, and span 3.0, or 18% of ωB97M-V's value. They share the structures and the model of the water, whose errors aren't in that spread.", "in_another_continuum": {"ωB97M-V in C-PCM": 17.5}}], "free_energy's_parts_kJ_per_mol": {"ωB97M-V energy in a vacuum": -951.8, "ωB97M-V SMD solvation": 870.5, "B3LYP-D4 nuclear motion, with spin and symmetry": -13.0, "total with no outer waters": -94.3, "ωB97M-V change to the model with outer waters": 66.0, "total with 12 outer waters": -28.4}, "second_search": {"about": "The species were searched again, with twice the starts and other random numbers, and their outer waters once more. The record's other values are the first search's.", "equation": "[Pd(H₂O)₄]²⁺ + Cl⁻ ⇌ [PdCl(H₂O)₃]⁺ + H₂O", "ωB97M-V's log₁₀ K of binding": {"with 12 outer waters": 4.0, "with no outer waters": 15.5}, "ωB97M-V_free_energy_above_the_first_search's_form_with_no_outer_waters_kJ_per_mol": {"[Pd(H₂O)₄]²⁺": -5.4, "Cl⁻": 0.0, "[PdCl(H₂O)₃]⁺": 0.7}}, "species": [{"species": "[Pd(H₂O)₄]²⁺", "spin": "singlet", "spins_tried": ["singlet"], "coordination_number": 4, "shape": "square planar", "bonds_to_the_centre": [{"donor": "H₂O", "B3LYP-D4_lengths_Å": [2.037, 2.037, 2.039, 2.039], "ωB97M-V_bond_orders": [0.34, 0.34, 0.33, 0.33]}], "ωB97M-V_charges_e": {"Pd": 1.11, "H₂O, on average": 0.22}, "most_positive_proton": {"on": "O", "ωB97M-V_charge_e": 0.457, "B3LYP-D4_bond_length_Å": 0.976}, "ωB97M-V_levels_eV": {"highest filled": -11.048, "lowest empty": -1.159}, "ωB97M-V_dipole_D": 3.67, "ωB97M-V_SMD_solvation_energy_kJ_per_mol": -980.7, "CCSD_T1_diagnostic": 0.0158, "B3LYP-D4_zero_point_energy_kJ_per_mol": 270.7, "B3LYP-D4_symmetric_stretch_of_the_bonds_to_the_centre_cm⁻¹": 446, "symmetry_number": 8, "searched": {"relaxations by the learned potential": 264, "constitutions ranked by DFT": 4, "forms that DFT began to relax": 5}, "its_clusters_with_outer_waters": [{"hydrogen_bonds_given_to_the_outer_waters": 8, "hydrogen_bonds_taken_from_them": 2, "ωB97M-V_charge_on_them_e": 0.71, "B3LYP-D4_bonds_to_the_centre_Å": {"H₂O": [2.032, 2.036, 2.036, 2.044]}, "ωB97M-V_chemical_potential_less_that_with_no_outer_waters_kJ_per_mol": -66.3}, {"hydrogen_bonds_given_to_the_outer_waters": 8, "hydrogen_bonds_taken_from_them": 2, "ωB97M-V_charge_on_them_e": 0.65, "B3LYP-D4_bonds_to_the_centre_Å": {"H₂O": [2.03, 2.038, 2.04, 2.048]}, "ωB97M-V_chemical_potential_less_that_with_no_outer_waters_kJ_per_mol": -47.0}, {"hydrogen_bonds_given_to_the_outer_waters": 8, "hydrogen_bonds_taken_from_them": 2, "ωB97M-V_charge_on_them_e": 0.74, "B3LYP-D4_bonds_to_the_centre_Å": {"H₂O": [2.034, 2.034, 2.035, 2.043]}, "ωB97M-V_chemical_potential_less_that_with_no_outer_waters_kJ_per_mol": -60.4}]}, {"species": "Cl⁻", "spin": "singlet", "ωB97M-V_most_negative_donor's_charge_e": -1.0, "ωB97M-V_levels_eV": {"highest filled": -8.9, "lowest empty": 2.17}, "ωB97M-V_dipole_D": 0.0, "ωB97M-V_SMD_solvation_energy_kJ_per_mol": -269.7, "CCSD_T1_diagnostic": 0.0066, "B3LYP-D4_zero_point_energy_kJ_per_mol": 0.0, "symmetry_number": 1, "its_clusters_with_outer_waters": [{"hydrogen_bonds_given_to_the_outer_waters": 0, "hydrogen_bonds_taken_from_them": 4, "ωB97M-V_charge_on_them_e": -0.25, "ωB97M-V_chemical_potential_less_that_with_no_outer_waters_kJ_per_mol": -32.2}, {"hydrogen_bonds_given_to_the_outer_waters": 0, "hydrogen_bonds_taken_from_them": 4, "ωB97M-V_charge_on_them_e": -0.27, "ωB97M-V_chemical_potential_less_that_with_no_outer_waters_kJ_per_mol": -30.5}, {"hydrogen_bonds_given_to_the_outer_waters": 0, "hydrogen_bonds_taken_from_them": 4, "ωB97M-V_charge_on_them_e": -0.26, "ωB97M-V_chemical_potential_less_that_with_no_outer_waters_kJ_per_mol": -31.9}]}, {"species": "[PdCl(H₂O)₃]⁺", "spin": "singlet", "spins_tried": ["singlet"], "coordination_number": 4, "shape": "square planar", "opposite_each_other": ["Cl and H₂O", "H₂O and H₂O"], "bonds_to_the_centre": [{"donor": "Cl", "B3LYP-D4_lengths_Å": [2.281], "ωB97M-V_bond_orders": [0.58]}, {"donor": "H₂O", "B3LYP-D4_lengths_Å": [2.046, 2.049, 2.102], "ωB97M-V_bond_orders": [0.32, 0.32, 0.24]}], "ωB97M-V_charges_e": {"Pd": 0.96, "Cl": -0.56, "H₂O, on average": 0.2}, "most_positive_proton": {"on": "O", "ωB97M-V_charge_e": 0.454, "B3LYP-D4_bond_length_Å": 0.976}, "ωB97M-V_levels_eV": {"highest filled": -10.22, "lowest empty": -1.029}, "ωB97M-V_dipole_D": 10.91, "ωB97M-V_SMD_solvation_energy_kJ_per_mol": -349.1, "CCSD_T1_diagnostic": 0.02, "B3LYP-D4_zero_point_energy_kJ_per_mol": 203.9, "symmetry_number": 2, "searched": {"relaxations by the learned potential": 264, "constitutions ranked by DFT": 4, "forms that DFT began to relax": 5}, "B3LYP-D4_harmonic_wavenumbers_cm⁻¹": "76 110 120 138 158 172 176 202 330 395 418 453 616 619 636 741 766 810 1584 1588 1591 3688 3694 3711 3758 3765 3780", "B3LYP-D4_atoms_Å": "Pd 0.000 0.000 0.000; Cl 0.095 2.223 -0.501; O 1.948 0.038 0.634; O -0.036 -2.049 0.465; O -1.982 -0.058 -0.505; H 2.469 0.765 0.246; H 2.424 -0.784 0.410; H 0.074 -2.603 -0.329; H -0.883 -2.328 0.859; H -2.161 -0.695 -1.222; H -2.311 0.802 -0.825", "its_clusters_with_outer_waters": [{"hydrogen_bonds_given_to_the_outer_waters": 6, "hydrogen_bonds_taken_from_them": 3, "ωB97M-V_charge_on_them_e": 0.44, "B3LYP-D4_bonds_to_the_centre_Å": {"Cl": [2.314], "H₂O": [2.038, 2.043, 2.079]}, "ωB97M-V_chemical_potential_less_that_with_no_outer_waters_kJ_per_mol": -32.5}], "the_first_cluster's_B3LYP-D4_atoms_Å": "Pd 0.000 0.000 0.000; Cl -0.637 2.207 0.285; O 1.559 0.286 1.281; O 0.573 -1.985 -0.233; O -1.621 -0.344 -1.195; H 2.199 1.003 0.963; H 2.103 -0.556 1.385; H 0.169 -2.340 -1.065; H 0.117 -2.491 0.518; H -1.457 -1.126 -1.793; H -1.890 0.442 -1.762; O 1.080 -2.485 3.694; H 0.776 -1.560 3.845; H 1.815 -2.381 3.052; O -3.020 -2.016 0.758; H -2.211 -2.321 1.228; H -2.698 -1.326 0.149; O 5.570 -1.818 1.457; H 6.033 -2.658 1.603; H 5.903 -1.501 0.602; O 3.221 2.124 0.438; H 4.075 1.729 0.204; H 2.833 2.443 -0.415; O -0.671 -3.164 1.732; H -0.759 -4.129 1.569; H -0.088 -3.030 2.524; O 1.786 2.969 -1.745; H 1.797 2.331 -2.476; H 0.942 2.796 -1.282; O -2.716 -4.204 -0.972; H -2.198 -4.810 -0.401; H -2.961 -3.463 -0.369; O -2.337 1.795 -2.565; H -1.923 1.867 -3.440; H -1.929 2.503 -2.037; O 2.856 -1.983 1.571; H 2.520 -2.443 0.784; H 3.844 -1.965 1.494; O -0.988 -2.663 -2.317; H -1.629 -3.323 -1.928; H -0.824 -2.919 -3.237; O 0.330 0.218 3.813; H 0.730 0.389 2.934; H -0.623 0.330 3.675; O -1.144 -5.744 0.829; H -1.611 -6.390 1.382; H -0.388 -6.228 0.462"}], "notes_on_the_results": {"doubts": ["[Pd(H₂O)₄]²⁺: In a cluster with outer waters: It has an imaginary wavenumber of 133i cm⁻¹, which was counted as real, so it may not be a minimum."]}, "run_times": ["a search by a learned potential (OrbMol-v2, with a cheap continuum), with single points by B3LYP-D4 in C-PCM water in PySCF, 3 runs (3 to 13 atoms): 18 to 76 s each on 8 vCPUs (AMD EPYC).", "relaxation of the likeliest forms by B3LYP-D4 in C-PCM water, in PySCF, 5 runs (3 to 13 atoms): 17 to 424 s each on 4 vCPUs (AMD EPYC, Intel Xeon).", "a search by a learned potential (OrbMol-v2, with a cheap continuum), with single points and forces by B3LYP-D4 in C-PCM water in PySCF, 2 runs (11 to 13 atoms): 68 to 104 s each on 8 vCPUs (AMD EPYC, Intel Xeon).", "vibrations by B3LYP-D4 in C-PCM water, in PySCF, 5 runs (3 to 13 atoms): 5 to 343 s each on 4 vCPUs (AMD EPYC).", "def2-TZVPD single points in PySCF, in four functionals in SMD water, and in ωB97M-V also in C-PCM and a vacuum, 14 runs (1 to 13 atoms): 9 to 304 s each on 4 vCPUs (AMD EPYC, Intel Xeon).", "a search of outer waters by a learned potential (OrbMol-v2, with a cheap continuum), 10 runs (37 to 49 atoms): 400 to 818 s each on 32 vCPUs (AMD EPYC, Intel Xeon).", "relaxation with outer waters by B3LYP-D4 in C-PCM water, in PySCF, 10 runs (37 to 49 atoms): 214 to 1,097 s each on 16 vCPUs (AMD EPYC, Intel Xeon).", "vibrations with outer waters by B3LYP-D4 in C-PCM water, in PySCF, 16 runs (37 to 49 atoms): 642 to 1,840 s each on 32 vCPUs (AMD EPYC, Intel Xeon).", "def2-TZVPD single points in PySCF, in three functionals in SMD water, 6 runs (47 to 49 atoms): 866 to 1,049 s each on 16 vCPUs (AMD EPYC, Intel Xeon).", "single point by B3LYP-D4 in C-PCM water, in PySCF (1 atoms): 11 s on 4 vCPUs (AMD EPYC).", "def2-TZVPD single points in PySCF, in three functionals in SMD water, 4 runs (37 atoms): 501 to 639 s each on 8 vCPUs (AMD EPYC, Intel Xeon).", "a search by a learned potential (OrbMol-v2, with a cheap continuum), with single points by B3LYP-D4 in C-PCM water in PySCF, 2 runs (11 to 13 atoms): 107 to 118 s each on 16 vCPUs (AMD EPYC).", "a search by a learned potential (OrbMol-v2, with a cheap continuum), with single points and forces by B3LYP-D4 in C-PCM water in PySCF, 2 runs (11 to 13 atoms): 81 to 108 s each on 16 vCPUs (AMD EPYC)."]}